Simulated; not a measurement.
{"formula": "Gd5Lu3O12", "space_group": "I2_12_12_1", "property": "lattice thermal conductivity", "of": {"temperature_K": 600}, "method": {"name": "the phonons' Boltzmann equation with three-phonon, four-phonon and isotope scattering but none by spins, and wave-like tunnelling between branches, on forces from r²SCAN", "program": "The DFT code, phono3py 4.13 and FourPhonon 1.3, with our own scripts for the force constants", "known_error": "In our test of r²SCAN near 300 K on 44 crystals that are bonded in three dimensions, it lay typically 13% above single crystals' measured values and 50% above polycrystals', and one in ten was off by a factor of 2. None of those was a metal or a magnet, or held hydrogen."}, "notes": ["Gd and Lu are ordered here on sites with like surroundings, over which a real sample may mix them at random. The conductivity is the ordered model's. Scattering by disorder is left out, so the disordered alloy's may be several times lower, above all where it mixes unlike masses.", "The conductivity is a mean over directions, for the perfect lattice as it is at 0 K, whether or not that survives to this temperature.", "The force constants were fitted to the forces in 70 randomly displaced supercells, with Born charges found by perturbation theory with PBEsol, on the crystal as relaxed in that.", "The forces are those of the ferrimagnetic state that was calculated, at 0 K. Heat that the spins carry is left out, and so is their scattering of phonons. That scattering would lower the lattice's part, above all where the spins are disordered. In our test at 300 K, MnF₂, MnO and MnTe, and NiO and Fe₂O₃ with a U, came out at 0.7 to 1.4 times their measured conductivities, but Cr₂O₃ at 3.4 times.", "The strongest bonds set the cubic forces' share, which says little of a loosely held atom.", "The carriers' medians are weighted by the heat that each mode carries, and that of the free path needn't be the product of the other two. These medians follow whichever modes still carry the heat, so more scattering can raise them.", "Branches are counted from the lowest at each wavevector.", "The phonons' mesh has 250 wavevectors, and a listed mode's share of the heat is that of all its equivalent wavevectors together. The modes nearest Γ also stand for the longer waves that the mesh misses, so their shares, and those of the lowest frequencies, depend on the mesh.", "Tunnelling between branches is in the conductivity, and is left out of the shares of the heat and of the medians.", "An element's sites are numbered in the order in which the structure lists them.", "The heat capacity and the diffusivity too are the vibrations' alone.", "Wavevectors q are in the reciprocal axes of the conventional cell.", "The remaining notes are on the crystal's structure and ground state.", "The gap in r²SCAN is typically 20 to 30% too narrow, by our tests.", "r²SCAN can choose the wrong magnetic order, or give one to a crystal that really has none."], "caution": "The crystal's structure or ground state is in some doubt; see the notes after the results.", "values": {"conductivity_W_per_m_K": 5.0, "conductivity_by_axis_W_per_m_K": {"a": 5.0, "b": 5.1, "c": 4.9}, "isotopically_pure_conductivity_W_per_m_K": 5.0, "conductivity_in_100_nm_grains_W_per_m_K": 3.3, "conductivity_by_axis_within_one_100_nm_grain_W_per_m_K": {"a": 3.3, "b": 3.4, "c": 3.2}, "frequency_below_which_heat_is_carried_in_100_nm_grains_cm-1": {"50%": 57, "90%": 133}, "percent_of_heat_by_the_lowest_three_branches_in_100_nm_grains": 64, "lattice_thermal_diffusivity_mm2_per_s": 1.9, "isochoric_heat_capacity_MJ_per_m3_K": 2.61, "heat_carriers": {"median_free_path_nm": 61, "median_speed_km_per_s": 2.6, "median_lifetime_ps": 20, "percent_of_heat_capacity_that_carries_half_the_heat": 0.46}, "frequency_below_which_heat_is_carried_cm-1": {"50%": 46, "90%": 107}, "percent_of_heat_by_frequency_cm-1": {"0 to 40": 37, "40 to 60": 31, "60 to 80": 16, "80 to 100": 4, "100 to 120": 3, "120 to 140": 3, "over 140": 5}, "percent_of_heat_by_branch": {"1": 27, "2": 23, "3": 27, "4": 2, "5": 2, "6": 1, "7 to 120": 17}, "modes_that_carry_the_most_heat": [{"branch": 3, "at": "q = (0, 0, 1/5)", "equivalent_wavevectors": 2, "frequency_cm-1": 32, "speed_km_per_s": 5.1, "lifetime_ps": 50, "percent_of_heat": 3.2}, {"branch": 3, "at": "q = (1/5, 0, 0)", "equivalent_wavevectors": 2, "frequency_cm-1": 32, "speed_km_per_s": 5.0, "lifetime_ps": 50, "percent_of_heat": 3.0}, {"branch": 3, "at": "q = (0, 1/5, 0)", "equivalent_wavevectors": 2, "frequency_cm-1": 32, "speed_km_per_s": 5.1, "lifetime_ps": 48, "percent_of_heat": 3.0}, {"branch": 3, "at": "q = (1/5, 1/5, 1/5)", "equivalent_wavevectors": 8, "frequency_cm-1": 57, "speed_km_per_s": 5.0, "lifetime_ps": 14, "percent_of_heat": 2.7}, {"branch": 3, "at": "q = (1/5, 1/5, 0)", "equivalent_wavevectors": 4, "frequency_cm-1": 47, "speed_km_per_s": 5.0, "lifetime_ps": 22, "percent_of_heat": 2.3}, {"branch": 3, "at": "q = (1/5, 0, 1/5)", "equivalent_wavevectors": 4, "frequency_cm-1": 46, "speed_km_per_s": 5.0, "lifetime_ps": 22, "percent_of_heat": 2.3}, {"branch": 3, "at": "q = (0, 1/5, 1/5)", "equivalent_wavevectors": 4, "frequency_cm-1": 46, "speed_km_per_s": 5.0, "lifetime_ps": 22, "percent_of_heat": 2.3}, {"branch": 1, "at": "q = (1/5, 0, 1/5)", "equivalent_wavevectors": 4, "frequency_cm-1": 22, "speed_km_per_s": 2.5, "lifetime_ps": 83, "percent_of_heat": 2.1}], "heat_capacity_weighted_anharmonic_linewidth_percent_of_frequency": 3.4, "cubic_forces_at_classical_thermal_displacements_percent_of_harmonic": 21, "four_phonon_percent_of_heat_carrying_phonons_scattering": 5, "tunnelling_percent_of_conductivity": 17}, "structure": {"cell": {"a": 10.626, "b": 10.629, "c": 10.655}, "sites": [["Gd", "4a", 0.0332, 0, 0.25], ["Gd", "4b", 0.25, 0.4687, 0], ["Gd", "4b", 0.25, 0.9666, 0], ["Gd", "4c", 0, 0.25, 0.0314], ["Gd", "4c", 0, 0.25, 0.5353], ["Lu", "4a", 0.5344, 0, 0.25], ["Lu", "8d", 0.2475, 0.2498, 0.7514], ["O", "8d", 0.1081, 0.3505, 0.876], ["O", "8d", 0.1137, 0.1558, 0.3782], ["O", "8d", 0.1181, 0.1088, 0.6575], ["O", "8d", 0.1226, 0.3877, 0.1541], ["O", "8d", 0.1534, 0.379, 0.6152], ["O", "8d", 0.155, 0.1223, 0.1116]], "relaxed_in": "r²SCAN", "starting_structure": "a guess, made by putting other elements into another crystal's structure, and relaxing or resizing it with learned potentials"}, "ground_state": {"method": "r²SCAN", "program": "dft", "energy_above_hull_meV_per_atom": 9, "magnetic_order": "ferrimagnetic", "kind_of_order_is_decided_in_this_method": false}, "notes_on_the_results": {"notes": ["The conductivity would be 4% higher without four-phonon scattering, and unchanged in the relaxation-time approximation.", "Our own correction for the longest sound waves, which phono3py's mesh samples poorly, gives 13% of the conductivity.", "The grains' walls are taken to scatter every phonon. The conductivity in grains includes 0.85 W/(m K) of tunnelling, which was calculated again with the walls' scattering added to the modes' widths. The values by axis within one grain include tunnelling.", "Tunnelling isn't calculated again for the mean values without four-phonon scattering and with one isotope of each element, but is held at 0.84 W/(m K).", "By the fitted force constants, the lowest optical mode at Γ is 84 cm⁻¹, with 75% of its kinetic energy on Lu (72% on Lu2) and 22% on Gd; and the lowest mode of the waves that double the cell, at q = (0, 1/2, 1/2), is 53 cm⁻¹, with 54% of its kinetic energy on Gd (20% on Gd4 and 12% on Gd2) and 37% on Lu (27% on Lu2). A mode can be low because its atoms are heavy, so these shares needn't show which atom is held most loosely.", "A separate calculation of its harmonic spectrum, by frozen waves, found no imaginary mode at its own wavevectors.", "The remaining notes are on the crystal's structure and ground state.", "The magnetic order is undecided, since the lowest states are too close to rank with confidence."]}, "run_times": {"this_property": ["Drawing of randomly displaced supercells: 6 s on 4 vCPUs (AMD EPYC).", "r²SCAN single point, 74 runs (spin-polarised): from 45 s (120 atoms, 2 k-points) to 4.6 min (200 atoms, 4 k-points) on 16 vCPUs (AMD EPYC), summing to 2.8 h.", "PBEsol single point (40 atoms, 3×3×3 k-mesh, spin-polarised): 73 s on 4 vCPUs (AMD EPYC).", "PBEsol single point (40 atoms, 72 k-points, spin-polarised): 53 s on 16 vCPUs (AMD EPYC).", "PBEsol relaxation (40 atoms, 3×3×3 k-mesh, spin-polarised, 6 steps): 46 s on 16 vCPUs (AMD EPYC).", "PBEsol single point with band energies, 2 runs (40 atoms, 72 k-points, spin-polarised): 63 s (bands at 12 k-points) and 1.9 min (bands at 38 k-points) on 16 vCPUs (AMD EPYC).", "PBEsol DFPT permittivity and Born charges with their ground state (40 atoms, 3×3×3 k-mesh, further k-points of its own for the field's response, spin-polarised): 3.0 min on 16 vCPUs (AMD EPYC).", "phono3py and FourPhonon, phonon Boltzmann transport with three-phonon scattering and randomly sampled four-phonon processes, after a fit of force constants to given forces (40 atoms, 250 three-phonon q-points): 19 min on 16 vCPUs (AMD EPYC).", "Together these used 51 vCPU-hours."]}}